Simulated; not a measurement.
{"formula": "Cu3SbS4", "space_group": "Pmn2_1", "property": "point defect", "of": {"defect": "S on Sb's site"}, "method": {"name": "r²SCAN supercell at one k-point, searched from several starting structures in PBEsol, corrected for its size, and set against HSE06's band edges", "program": "VASP 6.6.1, with our DFT code for the band edges and the permittivity, and pydefect 0.10.1 for the correction", "known_error": "This sort of defect wasn't checked systematically, but donors' levels deeper than 0.1 eV were 0.4 eV from measured ones on average, and anion vacancies' 0.6 eV; formation energies were 0.5 eV off for Schottky and Frenkel pairs, nearly all in halides, and a like calculation of neutral oxygen vacancies was 0.8 eV off; those tests had no host whose gap r²SCAN closes."}, "notes": ["Charges from +1 to −3 were calculated, in a supercell of 64 atoms whose images lie 11.8 Å apart. There, at one mean-value k-point, away from Γ, VASP relaxed 18 defect structures with PBEsol, and then, with r²SCAN, the best at each charge that the defect held. A relaxation stops, often at its first step in the second functional, once it is predicted to gain under 4 meV more in the first or 8 meV in the second, and that gain is counted. One that runs out of steps may have up to 50 meV left. The size correction (after Kumagai and Oba) uses a static permittivity of 19 to 26 by axis, from our DFT code's perturbation theory with r²SCAN. That functional gives this crystal next to no gap, so the permittivity is a rough one, from a coarse k-mesh that avoids the points of high symmetry.", "The values leave out spin–orbit coupling.", "The remaining notes are on the crystal's structure and ground state.", "A real form can lie above another if it is made at high pressure or temperature. DFT can also misrank two forms, as r²SCAN puts rutile above anatase, and hcp Co above bcc.", "r²SCAN puts Cu's and Ag's filled d levels too high, so such a compound's gap is typically 0.6 to 1.1 eV too narrow, and can close."], "caution": "Some of these results are doubtful; see the notes after them.", "structure": {"cell": {"a": 7.551, "b": 6.544, "c": 6.266}, "sites": [["Cu", "2a", 0, 0.1664, 0], ["Cu", "4b", 0.2514, 0.3316, 0.499], ["Sb", "2a", 0, 0.8333, 0.5026], ["S", "2a", 0, 0.1802, 0.6356], ["S", "2a", 0, 0.8324, 0.1145], ["S", "4b", 0.2388, 0.3428, 0.1352]], "relaxed_in": "r²SCAN", "starting_structure": "a calculated one from the Materials Project"}, "values": {"host_band_gap_eV": 0.47, "stable_charges": [0, -1], "further_charges_may_be_stable": true, "transition_levels": [{"charges": "0/-1", "above_valence_band_eV": null, "below_conduction_band_eV": null}], "formation_energy_with_fermi_level_at_valence_band_top_eV": {"0": null, "-1": 1.37}, "formation_energy_with_fermi_level_in_mid_gap_eV": 1.13, "growth_for_these_energies": {"favours_the_defect": "most", "chemical_potentials_from_elements_at_0_K_eV": {"S": 0.0, "Sb": -0.85}, "in_equilibrium_with": ["the phases into which the crystal would decompose, in its place", "elemental S", "solid Cu₉Sb₄S₁₂ (structure by analogy)", "solid CuS from our own calculations"]}}, "ground_state": {"method": "r²SCAN", "program": "our DFT code", "energy_above_hull_meV_per_atom": 21, "magnetic_order": "none"}, "notes_on_the_results": {"notes": ["Aligned by the mean electrostatic potential, HSE06's valence-band top lies 0.61 eV below r²SCAN's, and its conduction-band bottom 0.13 eV below r²SCAN's, whose gap is 0.00 eV with the supercell's settings. Since its bands meet or nearly do, r²SCAN's edges needn't be the same states as HSE06's, so whatever rests on them is rough. Unless it is said below, a deep level stays put while those edges move, so its depth changes by that edge's shift.", "The level (0/−1) isn't settled: at a charge of 0, not every starting structure settled in the search for a distortion that traps its hole. It isn't known whether the defect can turn positive.", "At a charge of −1, it has 3 S at 2.09 to 2.23 Å, where Sb had 4 S at 2.43 Å (of which 1 S is now 3.28 Å away), and one S atom has moved 0.7 Å away from the defect's site.", "These energies put the crystal 21 meV per atom above its competing phases of other formulas, which is within the functional's error, so it is taken as level with them, which narrows the chemical potentials' range or fixes them.", "These further numbers aren't settled. With a calculated band mass of 10 free-electron masses, a hydrogen-like model would bind the hole at a charge of 0 by roughly 0.29 eV, though it doesn't hold for so tight an orbit.", "By a count of its electrons it could be a donor, but no run at a positive charge gave a state that is counted. r²SCAN's valence band lies above HSE06's, and may cover a donor level. So any level near that band may be wrong, and a positive charge may be stable.", "These numbers aren't settled, and are only for information. With the Fermi level at the valence-band top, the formation energy came out at 1.26 eV or less at a charge of 0. A bound isn't a run's energy, but that of the next charge with a weakly bound carrier added.", "With so narrow a gap in r²SCAN the bands are far from parabolic, so the band mass is rough, and so is a shallow level's depth. Only the nearest neighbours are listed, so longer bonds may be left out.", "The remaining notes are on the crystal's structure and ground state.", "Another structure of this formula, a measured one (COD 9011133) in space group I-42m, lies 7 meV per atom below the crystal."]}, "run_times": {"this_property": ["Our DFT code, r²SCAN single point (16 atoms, 36 k-points): 13 s on 4 vCPUs (AMD EPYC).", "Our DFT code, HSE06 single point with band energies, 2 runs (16 atoms, 54 k-points, bands at 4 k-points): 3.1 to 3.6 min each on 16 vCPUs (AMD EPYC).", "Our DFT code, HSE06 single point (16 atoms, 54 k-points): 1.7 min on 16 vCPUs (AMD EPYC).", "Our DFT code, r²SCAN single point with band energies (16 atoms, 64 k-points, bands at 4 k-points): 17 s on 4 vCPUs (AMD EPYC).", "Our DFT code, r²SCAN DFPT permittivity and Born charges with their ground state (16 atoms, 36 k-points): 4.6 min on 16 vCPUs (AMD EPYC).", "Our DFT code, r²SCAN DFPT Γ-point phonons with their ground state (16 atoms, 36 k-points): 47 min on 16 vCPUs (AMD EPYC).", "pydefect, finite-size charge corrections, 19 runs: 2 to 3 s each on 4 vCPUs, summing to 46 s.", "Its runs, timed or not, include those on the perfect crystal, and any on an element, but not those behind its hull of competing phases."]}}